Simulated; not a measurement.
{"formula": "Mn2(SO4)(OH)2", "space_group": "C2/c", "property": "relaxed structure and formation energy", "method": {"name": "r²SCAN+U (U = 1.7 eV on Mn)", "program": "dft", "known_error": "On oxides and halides with a U in our tests, it missed measured formation enthalpies by 0.03 eV per atom and volumes by 1% on average. Its competing phases and elements may have used any of our builds. Put on one zero, their energies agreed within 0.13 meV per atom in nine of ten, but about one magnetic run in fifty ended in another state."}, "notes": ["The hull is built from a list of measured and predicted phases of these elements, in the same method. Most of those were relaxed by a learned potential and then loosely by DFT, which in a few left the potential's cell as it was.", "The energies of the metals with a U, and of O₂, F₂ and Cl₂, each have a shift that is fitted to measured formation enthalpies.", "A label such as O1 counts that element's sites, in the structure's order.", "The formation energy is relative to Mn's fitted energy, H₂ molecules, orthorhombic S₈ and O₂'s fitted energy.", "Our list of phases has no other structure of this formula, so none was compared.", "Its gap is called direct or indirect in the zone of the magnetic cell, which is twice as large as the crystal's primitive cell and folds its bands.", "In our tests on oxides of divalent Mn or Ni, the gap in r²SCAN with a U was mostly too narrow, by up to 1.8 eV.", "r²SCAN+U can choose the wrong magnetic order, or give one to a crystal that really has none."], "values": {"formation_energy_eV_per_atom": -1.705, "energy_above_hull_meV_per_atom": 0, "band_gap_eV": 3.77, "gap_is_direct": false, "least_direct_gap_eV": 3.86, "density_g_per_cm3": 3.4, "volume_Å3_per_atom": 10.65, "magnetic_order": "antiferromagnetic", "kind_of_order_is_decided_in_this_method": true, "net_moment_μB_per_formula_unit": 0.0, "dimensions_of_bonding": 3, "is_polar": false, "nearest_neighbours_Å": {"H–O": 0.97, "S–O": 1.48, "Mn–O": 2.11}, "neighbours": {"Mn": "6 O at 2.11 to 2.32 Å", "H": "1 O at 0.97 Å, facing 1 O at 1.92 Å (O–H···O 149°)", "S": "4 O (2 at 1.48 and 2 at 1.49 Å)", "O1": "1 S at 1.48 Å and 1 Mn at 2.25 Å (S–O–Mn 132°)", "O2": "1 S at 1.49 Å and 2 Mn at 2.30 and 2.32 Å", "O3": "1 H at 0.97 Å and 3 Mn (1 at 2.11, 1 at 2.13 and 1 at 2.16 Å)"}, "shortest_distances_of_other_pairs_Å": {"Mn–Mn": 3.19}, "lowest_mixture_of_other_formulas": [{"formula": "MnSO4·H2O", "space_group": "C2/c", "share_of_atoms": 0.736, "formation_energy_eV_per_atom": -1.616}, {"formula": "Mn3O4", "space_group": "I4_1/amd", "share_of_atoms": 0.191, "formation_energy_eV_per_atom": -2.061}, {"formula": "Mn5(SO4)(OH)8", "space_group": "P-1", "share_of_atoms": 0.059, "formation_energy_eV_per_atom": -1.565, "structure_is_from": "the Materials Project"}, {"formula": "MnS", "space_group": "F-43m", "share_of_atoms": 0.014, "formation_energy_eV_per_atom": -1.114, "structure_is_from": "the Materials Project"}], "energy_above_that_mixture_meV_per_atom": -14}, "measured": ["Measured at an unlisted temperature: a = 11.236 Å, b = 7.482 Å, c = 6.157 Å and β = 115.06° (European Journal of Inorganic Chemistry, page 2272, 2004; COD 4031582). The relaxed volume is the same. In the measured cell, the relaxed fractional coordinates put every atom but H within 0.03 Å of its measured place, and every H within 0.21 Å. A measured place of H is often rough, above all where it was found with X-rays, which hardly see H and put it too near the atom that it is bonded to.", "Measured: volume 10.66 Å³/atom (diffraction)."], "structure": {"cell": {"a": 11.275, "b": 7.486, "c": 6.138, "beta": 115.2}, "sites": [["Mn", "8f", 0.2509, 0.0975, 0.3187], ["H", "8f", 0.0921, 0.3619, 0.1959], ["S", "4e", 0, 0.8136, 0.25], ["O", "8f", 0.0482, 0.2981, 0.6066], ["O", "8f", 0.1092, 0.0712, 0.9149], ["O", "8f", 0.1855, 0.3668, 0.298]], "relaxed_in": "r²SCAN+U (U = 1.7 eV on Mn)", "before_relaxation": {"source": "a measured one from the Crystallography Open Database", "space_group": "C2/c", "cell": {"a": 11.236, "b": 7.482, "c": 6.157, "beta": 115.06}, "sites": [["Mn", "8f", 0.2487, 0.0985, 0.3175], ["H", "8f", 0.11, 0.3593, 0.2248], ["S", "4e", 0, 0.8136, 0.25], ["O", "8f", 0.049, 0.2977, 0.6084], ["O", "8f", 0.1087, 0.0707, 0.9143], ["O", "8f", 0.1853, 0.3689, 0.299]]}}, "notes_on_the_results": {"notes": ["DFT reaches this structure both by itself and after a learned potential has taken the relaxation's first steps. No distortion of lower symmetry was looked for, except any that an order of spins or orbitals brings, so the crystal may be unstable against one.", "Through its 6 O, Mn shares edges with 3 Mn, and corners with 2 Mn (Mn–O–Mn 129°) and 3 S. Through its 4 O, S shares corners with 6 Mn.", "The MnS in the mixture lies 29 meV per atom below its usual form, which is in space group Fm-3m (COD 9008675).", "Occupations of the d shells' natural orbitals, out of 1 for each spin, with U = 1.7 eV on Mn: Mn, majority 1.00 × 3, 0.99 × 2 and minority 0.09, 0.07, 0.03, 0.02 × 2."]}, "run_times": {"relaxation_and_ground_state": ["The learned potential PET-OMat, first guess at the structure, which DFT may not use (22 atoms): 10 s on 4 vCPUs (AMD EPYC).", "r²SCAN+U single point, 7 runs (22 atoms, spin-polarised): from 14 s to 23 s (both of those: 36 k-points, light settings) on 4 vCPUs (AMD EPYC), summing to 1.9 min.", "r²SCAN+U single point, 10 runs (spin-polarised): from 7 s (22 atoms, 36 k-points, light settings) to 25 s (44 atoms, 90 k-points) on 16 vCPUs (AMD EPYC), summing to 2.1 min.", "r²SCAN+U relaxation, 3 runs (spin-polarised, 7 steps): from 12 s (22 atoms, 30 k-points) to 48 s (44 atoms, 90 k-points) on 16 vCPUs (AMD EPYC), summing to 77 s.", "r²SCAN+U single point with band energies, 2 runs (44 atoms, 90 k-points, spin-polarised): 32 s (bands at 10 k-points) and 58 s (bands at 74 k-points) on 16 vCPUs (AMD EPYC).", "Together these used 87 vCPU-minutes."]}}